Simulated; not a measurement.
{"formula": "Ni2P", "space_group": "P-62m", "property": "relaxed structure and ground state", "method": {"name": "PBE", "program": "VASP 6.6.1", "in_general": "The crystal is relaxed with density functional theory in VASP, a plane-wave PAW code, using PBE, a GGA functional, with spin. DFT starts from a learned potential's guess (PET-MAD or PET-OMat) where that lies near the starting structure, and from the starting structure too where the guess goes far. A few collinear magnetic orders are tried wherever a moment survives, and the relaxation keeps the starting symmetry unless such an order lowers it. All this is at 0 K, for perfectly ordered crystals, without zero-point energy, spin–orbit coupling, a Hubbard U or long-range dispersion forces. VASP gives the energies, forces and stresses, and our own optimiser moves the atoms and the cell, with the stress corrected for the finite cutoff."}, "values": {"volume_Å3_per_atom": 11.22, "density_g_per_cm3": 7.32, "formation_energy_eV_per_atom": -0.485, "band_gap_eV": 0.0, "magnetic_order": "none"}, "structure": {"cell": {"a": 5.878, "c": 3.375}, "sites": [["Ni", "3f", 0.3988, 0, 0], ["Ni", "3g", 0.7401, 0, 0.5], ["P", "1a", 0, 0, 0], ["P", "2d", "1/3", "2/3", 0.5]], "relaxed_in": "PBE", "starting_structure": "a measured one from the Crystallography Open Database", "before_relaxation": {"space_group": "P-62m", "cell": {"a": 5.859, "c": 3.382}, "sites": [["Ni", "3f", 0.4043, 0, 0], ["Ni", "3g", 0.7425, 0, 0.5], ["P", "1a", 0, 0, 0], ["P", "2d", "1/3", "2/3", 0.5]]}}, "measured": ["Measured at an unlisted temperature: a = 5.859 Å and c = 3.382 Å (Arkiv foer Kemi 23, 335, 1965; COD 1537576). The relaxed volume is 0.4% larger. In the measured cell, the relaxed fractional coordinates put every atom within 0.04 Å of its measured place."], "notes_on_the_results": {"notes": ["Relaxed Ni₂P: space group P-62m, 9 atoms in the primitive cell, 11.22 Å³ per atom, 7.32 g/cm³", "Neighbours: Ni1 has 5 P (1 at 2.34 and 4 at 2.47 Å) and 6 Ni (2 at 2.62 and 4 at 2.66 Å). Ni2 has 4 P (2 at 2.21 and 2 at 2.28 Å) and 8 Ni (2 at 2.62, 2 at 2.65 and 4 at 2.66 Å) [NiP₄ tetrahedron, angles 96 to 115°]. P1 has 9 Ni (6 at 2.28 and 3 at 2.34 Å) [PNi₉ tricapped trigonal prism]. P2 has 9 Ni (3 at 2.21 and 6 at 2.47 Å) [PNi₉ tricapped trigonal prism].", "Formation energy: −0.485 eV per atom, from ferromagnetic fcc Ni (space group Fm-3m) and black P (space group Cmce; measured enthalpies usually start from red P or else from white P, which lies higher).", "Magnetism: no moments. No lower state came from starting with parallel spins.", "Band gap (PBE): none, so it is a metal. The density of states at the Fermi level, averaged over about 0.1 eV, is 0.72 per eV per atom."]}, "run_times": {"this_calculation": ["VASP, PBE single point, 4 runs (9 atoms): from 31 s (96 k-points, spin-polarised, light settings) to 82 s (360 k-points, spin-polarised, light settings) on 16 vCPUs, summing to 3.5 min.", "The learned potential PET-OMat, finite-difference Hessian to precondition DFT's relaxation, 2 runs (9 atoms): 9 to 11 s each on 4 vCPUs (AMD EPYC).", "VASP, PBE relaxation, 2 runs (9 atoms, 3 steps): 68 s (225 k-points) and 99 s (588 k-points) on 16 vCPUs.", "VASP, PBE single point with band energies (9 atoms, 588 k-points, bands at 120 k-points): 2.2 min on 16 vCPUs (AMD EPYC).", "Together these used 2.3 vCPU-hours."]}}